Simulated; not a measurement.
{"series": "addition to dangling bonds, as the site's atoms change (reaction: SiCl₂(g) → SiCl₂*; crystal: Si; face: (001)-2×1; cover of the other sites: none; site: the two atoms of one dimer)", "what_changes": "the site's atoms", "about": "These values are gathered from the members' own records, and the series may have further members that aren't given here. A pair of members is compared in the methods that have both. The methods disagree on it if two put it in opposite orders, each by more than any stated margin, and it's otherwise too close to tell if one is within that margin. Signs are counted likewise. A percentage is null where the mean size is within the margin. Agreement between methods doesn't show that they're right.", "quantities": [{"quantity": "the largest rise on the whole way from the reactants to the products, any desorption included, in eV", "methods_and_checks": ["Plane-wave PAW DFT on slabs in the DFT code, with no zero-point terms. A learned potential proposed the structures, r²SCAN+rVV10 converged them, and any other method is a single point on those. This sort of step missed our check against measurements. Against the measured activation energy of acetylene's sticking on Si(001), with zero-point terms added and the lowest of our mechanisms, r²SCAN+rVV10 was 0.50 eV too low (311% of its size). On the same structures the error was 0.48 eV (302%) in HSE06-D3(BJ), 0.41 eV (255%) in rev-vdW-DF2, 0.01 eV (6%) in RPBE. An apparent activation energy of sticking is only a rough measure of the saddle's energy from the gas. RPBE has no dispersion term, so can put a state that dispersion binds, as it does a large adsorbed molecule, far too high. The methods' agreement is therefore also counted without it."], "members": [{"member": "at the two atoms of one dimer (bare Ge and bare Ge)", "note": "No saddle was found.", "r²SCAN+rVV10": 0.0}, {"member": "at the two atoms of one dimer (bare Si and bare Si)", "note": "No saddle was found.", "r²SCAN+rVV10": 0.0}]}, {"quantity": "the reaction energy, in eV", "methods_and_checks": ["Plane-wave PAW DFT on slabs in the DFT code, with no zero-point terms. A learned potential proposed the structures, r²SCAN+rVV10 converged them, and any other method is a single point on those. This sort of step missed our check against measurements. Against the measured activation energy of acetylene's sticking on Si(001), with zero-point terms added and the lowest of our mechanisms, r²SCAN+rVV10 was 0.50 eV too low (311% of its size). On the same structures the error was 0.48 eV (302%) in HSE06-D3(BJ), 0.41 eV (255%) in rev-vdW-DF2, 0.01 eV (6%) in RPBE. An apparent activation energy of sticking is only a rough measure of the saddle's energy from the gas. RPBE has no dispersion term, so can put a state that dispersion binds, as it does a large adsorbed molecule, far too high. The methods' agreement is therefore also counted without it."], "members": [{"member": "at the two atoms of one dimer (bare Ge and bare Ge)", "r²SCAN+rVV10": -2.26, "HSE06-D3(BJ)": -2.26, "rev-vdW-DF2": -1.74, "RPBE": -1.19}, {"member": "at the two atoms of one dimer (bare Si and bare Si)", "r²SCAN+rVV10": -2.67, "HSE06-D3(BJ)": -2.68, "rev-vdW-DF2": -2.22, "RPBE": -1.71}], "agreement": {"margin": 0.03, "all methods but RPBE": {"on_each_member's_sign": {"agree": 2, "disagree": 0}, "on_each_pair's_order": {"agree": 1, "disagree": 0}}, "all methods": {"on_each_member's_sign": {"agree": 2, "disagree": 0}, "on_each_pair's_order": {"agree": 1, "disagree": 0}}, "HSE06-D3(BJ) against r²SCAN+rVV10": {"on_each_member's_sign": {"agree": 2, "disagree": 0}, "on_each_pair's_order": {"agree": 1, "disagree": 0}, "mean_difference": -0.005, "mean_absolute_difference_as_percent_of_the_mean_size": 0.2, "mean_absolute_difference_in_changes_between_members_as_percent_of_their_mean_size": 2.4}, "rev-vdW-DF2 against r²SCAN+rVV10": {"on_each_member's_sign": {"agree": 2, "disagree": 0}, "on_each_pair's_order": {"agree": 1, "disagree": 0}, "mean_difference": 0.485, "mean_absolute_difference_as_percent_of_the_mean_size": 19.7, "mean_absolute_difference_in_changes_between_members_as_percent_of_their_mean_size": 17.1}, "RPBE against r²SCAN+rVV10": {"on_each_member's_sign": {"agree": 2, "disagree": 0}, "on_each_pair's_order": {"agree": 1, "disagree": 0}, "mean_difference": 1.01, "mean_absolute_difference_as_percent_of_the_mean_size": 41.2, "mean_absolute_difference_in_changes_between_members_as_percent_of_their_mean_size": 26.8}}}]}